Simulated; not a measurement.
{"formula": "TaW2Mo", "space_group": "Pmmm", "property": "orbital make-up of the electronic states", "method": {"name": "r²SCAN, with Löwdin's projections of the states", "program": "our DFT code", "known_error": "In our tests on 61 crystals, our DFT code and VASP agreed within 0.05 eV on a centre and 1 point on a share nine times in ten, but another choice of orbitals often changes a share by 10 to 60% of itself, and typically moves a centre by 0.1 eV, or by 0.3 for an early metal's d and 0.7 for a metal's p."}, "notes": ["Our DFT code projects the states on free atoms' orbitals, made orthogonal by Löwdin's method, and our own script averages over energy, so counts and shares are approximate.", "A shell's centre is the mean energy of the middle 80% of its filled states, over all its element's atoms, and its marks are the means around their 10% and 90% points. Its count includes its share of the bonds, so a formally empty shell has one too.", "Energies are from the Fermi level, and states are counted down to −17 eV. A shell may have gaps between its marks, so its centre is a mean and needn't be a level. Weight in a distant band can pull a mark far out, and the centre too.", "Densities of states are of both spins, and are converged to about 5%, except beside narrow peaks and in dips. Those at the Fermi level are averaged over about 0.1 eV, so beside a steep edge they take in its tail.", "The rest of the states lies in shells that aren't named, such as most elements' outer s, or in no orbital, as between the atoms. Most metals' empty p shells aren't projected on, so their neighbours' counts and shares take in part of that weight.", "These states are calculated without spin–orbit coupling, which would split Ta 5d and W 5d."], "values": {"filled_shells": {"Ta 5d": {"electrons_per_atom": 4.0, "centre_eV": -2.48, "lower_mark_eV": -4.7, "upper_mark_eV": -0.8}, "W 5d": {"electrons_per_atom": 4.9, "centre_eV": -2.63, "lower_mark_eV": -4.7, "upper_mark_eV": -0.9}, "Mo 4d": {"electrons_per_atom": 5.3, "centre_eV": -2.5, "lower_mark_eV": -4.6, "upper_mark_eV": -0.8}}, "states_at_the_fermi_level_per_eV_per_atom": 0.37, "mean_states_per_eV_per_atom_in_ranges_from_the_fermi_level": {"−1.5 to 0 eV": 0.96, "−0.3 to 0 eV": 0.39, "0 to 0.3 eV": 0.37, "0 to 1.5 eV": 0.47}, "shares_at_the_fermi_level_percent": {"W 5d": 38, "Mo 4d": 25, "Ta 5d": 15, "the rest": 22}, "states_at_the_fermi_level_per_eV_per_atom_of_its_element": {"Ta 5d": 0.22, "W 5d": 0.29, "Mo 4d": 0.37}}, "structure": {"cell": {"a": 3.192, "b": 4.497, "c": 4.529}, "sites": [["Ta", "1a", 0, 0, 0], ["W", "1d", 0.5, 0, 0.5], ["W", "1g", 0, 0.5, 0.5], ["Mo", "1f", 0.5, 0.5, 0]], "relaxed_in": "r²SCAN", "starting_structure": "a calculated one from the Alexandria database"}, "ground_state": {"method": "r²SCAN", "program": "our DFT code", "energy_above_hull_meV_per_atom": 13, "magnetic_order": "none"}, "notes_on_the_results": {"notes": ["Within 1.5 eV of the Fermi level the density of states, per eV and atom and averaged over about 0.1 eV, is highest (1.60) at −1.45 eV. It stays above half of that from −2.98 to −0.63 eV, which reaches beyond those 1.5 eV. Within 1.5 eV of the Fermi level it is lowest (0.34) at +0.80 eV.", "The remaining notes are on the crystal's structure and ground state.", "Another structure of this formula, one from Alexandria in space group Immm, lies 7 meV per atom below the crystal."]}, "run_times": {"this_property": ["Our DFT code, r²SCAN single point with density of states (4 atoms, 704 k-points, 4,725-point k-mesh for the density of states): 75 s on 4 vCPUs (Intel Xeon)."]}}